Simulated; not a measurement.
{"material": "amorphous Zn₀.₈Al₀.₂O₁.₁ on GaN", "family": "amorphous insulators on GaN and silicon carbide", "design": {"channel": "GaN", "host": "Zn", "guest": "Al", "share": 0.2, "nitrogen": 0}, "what": "one cell of amorphous Zn₀.₈Al₀.₂O₁.₁", "formula": "Al14Zn56O77", "method": "Quenched from the melt with the learned potential PET-MAD, which also gave the vibrations, and relaxed with its cell in r²SCAN (our DFT code). The gap with vibrations is from one snapshot, so its difference from the gap at rest is noisy. A gap is at Γ. It passes over one filled level for every 20 anions, and up to as many empty ones that are spread over fewer than ten atoms. The optical permittivity is from r²SCAN in VASP.", "check_against_measurements": {"summary": "Barriers for holes were compared with 18 photoemission values from three groups, mostly of simple oxides on GaN. A change of insulator within one group's values was 0.63 eV off, against 1.03 eV for predicting no change, but among the metal oxides alone it was hardly better than predicting no change. Barriers for electrons failed the same check (1.6 eV off, no better than no change), and oxynitrides, the interface's own dipole and the other properties are unchecked.", "properties": {"barrier for holes": {"bar": "missed, with an error in a change of 0.63 eV, where 0.5 was allowed and predicting no change gives 1.03", "least_change_taken_as_resolved": "0.65 eV"}}, "failed": {"barrier for electrons": "an error in a change of 1.63 eV, against a bar of 0.50 and 1.60 for predicting no change"}}, "known_limit": "Against 12 measured cases on GaN and SiC, ten of this method's conduction edges were within about 0.8 eV, as often high as low. MgO's was about 3 eV too low, and that of an oxide of Al and Ti 1.5 eV too high. So a change in the barrier for electrons between insulators was no better than predicting none.", "caveats": ["By our own rule, a cell is partly crystallised if its cations' strongest Bragg peak is over half a perfect crystal's. Glassy ones have 0.15 to 0.4 of it, and some lie between.", "The hybrid's gaps of these glasses can miss those of real films by about 2 eV either way. Silica's is 9.9 eV against a measured 8.9 (Afanas'ev and Stesmans, 2000), and MgO's barriers on GaN are 2.3 eV for holes and 0.1 for electrons, against a measured 1.2 and 2.8 (Supardan and colleagues, 2019)."], "quench_ps": 15.6, "partly_crystallised": false, "density_g_cm3": 4.427, "optical_permittivity_zz": 3.44, "gap_ev": {"r2scan": 1.811, "hse06": 2.999, "dielectric_dependent_pbe0": 4.117, "dielectric_dependent_pbe0_with_vibrations": 3.889}, "cations": {"Al": {"anions_around": 4.286, "median_bond_angstrom": 1.774}, "Zn": {"anions_around": 3.786, "median_bond_angstrom": 1.962}}, "largest_force_left_ev_angstrom": 0.047, "structure_from_learned_potential": {"lattice_angstrom": [[12.59, 0.0, 0.0], [0.0, 12.59, 0.0], [0.0, 0.0, 12.59]], "sites_fractional": [["Zn", 0.6601, 0.4925, 0.6527], ["Zn", 0.4556, 0.9676, 0.0313], ["O", 0.0192, 0.5704, 0.8883], ["O", 0.0833, 0.276, 0.282], ["O", 0.0528, 0.1853, 0.7185], ["O", 0.0009, 0.0168, 0.2559], ["O", 0.9706, 0.923, 0.4587], ["O", 0.2395, 0.2966, 0.6519], ["O", 0.9164, 0.6318, 0.6666], ["Zn", 0.6106, 0.2429, 0.7481], ["Zn", 0.9513, 0.2742, 0.393], ["Al", 0.0008, 0.7964, 0.418], ["O", 0.9333, 0.3668, 0.8969], ["Al", 0.9806, 0.0662, 0.7208], ["Zn", 0.1221, 0.89, 0.7811], ["Zn", 0.3196, 0.3395, 0.5283], ["O", 0.0633, 0.1745, 0.9798], ["O", 0.3715, 0.5117, 0.7553], ["O", 0.3357, 0.4883, 0.5374], ["Zn", 0.8114, 0.7269, 0.0526], ["O", 0.9729, 0.5094, 0.498], ["O", 0.6894, 0.9256, 0.8605], ["Zn", 0.4132, 0.9625, 0.4057], ["O", 0.6985, 0.6647, 0.7169], ["Zn", 0.258, 0.3205, 0.0013], ["Zn", 0.293, 0.5435, 0.4043], ["O", 0.792, 0.4401, 0.7238], ["O", 0.463, 0.1238, 0.088], ["Al", 0.1431, 0.3997, 0.2397], ["Zn", 0.755, 0.1249, 0.3886], ["Al", 0.8061, 0.3645, 0.8379], ["O", 0.5368, 0.2313, 0.8871], ["O", 0.4521, 0.0016, 0.8775], ["Zn", 0.2757, 0.3987, 0.7558], ["Zn", 0.7136, 0.9412, 0.0172], ["Zn", 0.4304, 0.2429, 0.3305], ["Zn", 0.0886, 0.4358, 0.4504], ["Zn", 0.147, 0.1926, 0.8447], ["O", 0.6533, 0.4802, 0.1593], ["Al", 0.3604, 0.8372, 0.646], ["O", 0.1501, 0.7167, 0.0992], ["Zn", 0.7697, 0.1662, 0.1505], ["Zn", 0.5466, 0.6293, 0.0517], ["Zn", 0.6977, 0.5882, 0.8561], ["O", 0.891, 0.7248, 0.4755], ["Zn", 0.0685, 0.6823, 0.9794], ["Zn", 0.1955, 0.8523, 0.0745], ["Zn", 0.9372, 0.6818, 0.8067], ["O", 0.7441, 0.5631, 0.5343], ["Zn", 0.7716, 0.0604, 0.8143], ["Zn", 0.9018, 0.4613, 0.2364], ["O", 0.3414, 0.7032, 0.6068], ["Zn", 0.0616, 0.4346, 0.8345], ["O", 0.035, 0.7914, 0.8635], ["Zn", 0.4997, 0.2815, 0.0591], ["Zn", 0.5783, 0.3935, 0.2609], ["Zn", 0.4401, 0.6518, 0.2763], ["Zn", 0.5535, 0.0658, 0.2099], ["O", 0.5306, 0.5906, 0.6034], ["O", 0.854, 0.0659, 0.6557], ["Zn", 0.1667, 0.9781, 0.5519], ["O", 0.7367, 0.8377, 0.3209], ["O", 0.2091, 0.4307, 0.3616], ["O", 0.1925, 0.1098, 0.1436], ["Zn", 0.0526, 0.1476, 0.1936], ["O", 0.0724, 0.2883, 0.5003], ["Zn", 0.7537, 0.8036, 0.7973], ["O", 0.5541, 0.5969, 0.9092], ["Zn", 0.4509, 0.4906, 0.8837], ["Zn", 0.5596, 0.9644, 0.7738], ["O", 0.7549, 0.2355, 0.827], ["O", 0.185, 0.3523, 0.8682], ["O", 0.5812, 0.3573, 0.6551], ["O", 0.3225, 0.6798, 0.3589], ["O", 0.7643, 0.0864, 0.0037], ["Zn", 0.6677, 0.1912, 0.9518], ["O", 0.0711, 0.9529, 0.0486], ["Zn", 0.0173, 0.6462, 0.5548], ["O", 0.0607, 0.966, 0.6616], ["Zn", 0.3064, 0.9571, 0.8631], ["Zn", 0.6106, 0.621, 0.4713], ["O", 0.6665, 0.2813, 0.0816], ["O", 0.8645, 0.4106, 0.0976], ["O", 0.1305, 0.0671, 0.4364], ["Zn", 0.1757, 0.2086, 0.4009], ["O", 0.3132, 0.9053, 0.5207], ["Al", 0.796, 0.6962, 0.5965], ["O", 0.9853, 0.7748, 0.279], ["O", 0.7229, 0.9784, 0.5043], ["O", 0.3212, 0.2302, 0.4313], ["Zn", 0.9687, 0.901, 0.1703], ["O", 0.6703, 0.7594, 0.524], ["O", 0.271, 0.8695, 0.7439], ["O", 0.4941, 0.859, 0.6793], ["O", 0.7045, 0.1929, 0.5169], ["O", 0.5836, 0.9316, 0.1088], ["O", 0.6668, 0.701, 0.1327], ["O", 0.8549, 0.8769, 0.059], ["O", 0.4304, 0.5962, 0.1391], ["Zn", 0.9118, 0.5179, 0.99], ["O", 0.9158, 0.1867, 0.1245], ["Zn", 0.3327, 0.1045, 0.1758], ["O", 0.9043, 0.1343, 0.4141], ["Zn", 0.5765, 0.7355, 0.6561], ["O", 0.8054, 0.6948, 0.8998], ["Zn", 0.3692, 0.4564, 0.1319], ["Al", 0.6636, 0.8703, 0.4377], ["Zn", 0.0455, 0.6515, 0.1951], ["O", 0.2256, 0.397, 0.1298], ["O", 0.4484, 0.3334, 0.1995], ["O", 0.8045, 0.5844, 0.2893], ["O", 0.4059, 0.3922, 0.9887], ["Al", 0.7276, 0.4052, 0.0661], ["O", 0.8284, 0.8197, 0.667], ["O", 0.1117, 0.741, 0.4823], ["O", 0.9251, 0.0257, 0.8481], ["O", 0.3001, 0.9472, 0.0306], ["O", 0.048, 0.5034, 0.2378], ["Zn", 0.9647, 0.9007, 0.9432], ["O", 0.0507, 0.4122, 0.6842], ["Zn", 0.8365, 0.7277, 0.3256], ["O", 0.4234, 0.0758, 0.2994], ["Al", 0.0009, 0.039, 0.3902], ["O", 0.2734, 0.1727, 0.9526], ["Zn", 0.9175, 0.475, 0.6487], ["O", 0.5788, 0.6102, 0.3254], ["Al", 0.1682, 0.068, 0.0084], ["Al", 0.3945, 0.5734, 0.6303], ["Al", 0.0991, 0.2901, 0.638], ["O", 0.6866, 0.1093, 0.2584], ["O", 0.1652, 0.0214, 0.8681], ["O", 0.5391, 0.8847, 0.3713], ["Al", 0.7252, 0.0844, 0.5976], ["Zn", 0.2635, 0.753, 0.4767], ["O", 0.64, 0.0857, 0.7096], ["Zn", 0.9262, 0.0972, 0.9898], ["Zn", 0.4151, 0.1498, 0.9141], ["Zn", 0.8735, 0.9258, 0.5749], ["O", 0.7354, 0.4491, 0.9327], ["Al", 0.6803, 0.5983, 0.2298], ["Zn", 0.9626, 0.294, 0.0262], ["O", 0.5455, 0.332, 0.3892], ["Zn", 0.624, 0.8409, 0.2225], ["Zn", 0.8291, 0.4943, 0.4329], ["Zn", 0.6068, 0.305, 0.5185], ["O", 0.8476, 0.3719, 0.3489], ["O", 0.9345, 0.6416, 0.0816]]}, "structure_after_r2scan": {"lattice_angstrom": [[12.331, 0.015, 0.096], [0.015, 12.622, 0.304], [0.096, 0.304, 12.711]], "sites_fractional": [["Zn", 0.6544, 0.4859, 0.6459], ["Zn", 0.4521, 0.9705, 0.0356], ["O", 0.0309, 0.5741, 0.8873], ["O", 0.0846, 0.2748, 0.2856], ["O", 0.0506, 0.1893, 0.7202], ["O", 0.9932, 0.0176, 0.2548], ["O", 0.9852, 0.9189, 0.4613], ["O", 0.2445, 0.2939, 0.6553], ["O", 0.9194, 0.6262, 0.6682], ["Zn", 0.6115, 0.2401, 0.7451], ["Zn", 0.9496, 0.2724, 0.3985], ["Al", 0.0056, 0.7936, 0.4159], ["O", 0.9305, 0.3743, 0.8937], ["Al", 0.9804, 0.0701, 0.7236], ["Zn", 0.1221, 0.8949, 0.7845], ["Zn", 0.3279, 0.343, 0.5312], ["O", 0.0592, 0.1712, 0.9775], ["O", 0.3729, 0.5101, 0.7552], ["O", 0.3304, 0.4928, 0.5391], ["Zn", 0.8125, 0.7256, 0.0489], ["O", 0.972, 0.5085, 0.4949], ["O", 0.6917, 0.9212, 0.8635], ["Zn", 0.4118, 0.9663, 0.4111], ["O", 0.6993, 0.6651, 0.7178], ["Zn", 0.2546, 0.3184, 0.0004], ["Zn", 0.2896, 0.5468, 0.4028], ["O", 0.7862, 0.433, 0.7181], ["O", 0.4622, 0.1224, 0.0896], ["Al", 0.1429, 0.3989, 0.2388], ["Zn", 0.7546, 0.1185, 0.3904], ["Al", 0.8017, 0.363, 0.8368], ["O", 0.5385, 0.2333, 0.8848], ["O", 0.4545, 0.0026, 0.8806], ["Zn", 0.2802, 0.394, 0.7544], ["Zn", 0.7097, 0.9392, 0.0184], ["Zn", 0.4279, 0.242, 0.3338], ["Zn", 0.0879, 0.4366, 0.4424], ["Zn", 0.1466, 0.1944, 0.8438], ["O", 0.6524, 0.4829, 0.1568], ["Al", 0.3598, 0.8373, 0.6499], ["O", 0.1598, 0.7089, 0.0987], ["Zn", 0.767, 0.166, 0.1548], ["Zn", 0.5473, 0.6316, 0.0502], ["Zn", 0.6956, 0.5853, 0.8539], ["O", 0.8929, 0.7243, 0.4762], ["Zn", 0.0762, 0.6839, 0.9787], ["Zn", 0.1943, 0.8482, 0.0771], ["Zn", 0.9429, 0.683, 0.8021], ["O", 0.7449, 0.5646, 0.5337], ["Zn", 0.7692, 0.0598, 0.8123], ["Zn", 0.8966, 0.4573, 0.2326], ["O", 0.3415, 0.7055, 0.6114], ["Zn", 0.0635, 0.4412, 0.8282], ["O", 0.0327, 0.7938, 0.8653], ["Zn", 0.4961, 0.2788, 0.0604], ["Zn", 0.5767, 0.3874, 0.2541], ["Zn", 0.4361, 0.65, 0.2704], ["Zn", 0.5507, 0.0595, 0.2144], ["O", 0.5311, 0.5913, 0.6003], ["O", 0.8552, 0.0639, 0.6558], ["Zn", 0.1636, 0.9786, 0.5475], ["O", 0.7408, 0.8397, 0.3216], ["O", 0.2147, 0.4317, 0.355], ["O", 0.1885, 0.1085, 0.1413], ["Zn", 0.0501, 0.1524, 0.1943], ["O", 0.0731, 0.2902, 0.5029], ["Zn", 0.7536, 0.8003, 0.7978], ["O", 0.5494, 0.604, 0.9093], ["Zn", 0.45, 0.4949, 0.8845], ["Zn", 0.5593, 0.9598, 0.7759], ["O", 0.758, 0.2309, 0.8281], ["O", 0.1834, 0.3514, 0.8673], ["O", 0.574, 0.3519, 0.6479], ["O", 0.3249, 0.6851, 0.36], ["O", 0.7616, 0.0852, 0.0137], ["Zn", 0.6678, 0.193, 0.9556], ["O", 0.0695, 0.9492, 0.0505], ["Zn", 0.0217, 0.6385, 0.5546], ["O", 0.0588, 0.9708, 0.6619], ["Zn", 0.3081, 0.9588, 0.8624], ["Zn", 0.6123, 0.6289, 0.4677], ["O", 0.6636, 0.2824, 0.0833], ["O", 0.8618, 0.4194, 0.0919], ["O", 0.1364, 0.067, 0.4267], ["Zn", 0.179, 0.2122, 0.4068], ["O", 0.3117, 0.9067, 0.5246], ["Al", 0.7985, 0.6955, 0.5979], ["O", 0.9888, 0.7742, 0.2789], ["O", 0.7251, 0.9805, 0.5032], ["O", 0.3252, 0.2307, 0.4441], ["Zn", 0.964, 0.9031, 0.1719], ["O", 0.6726, 0.7617, 0.5249], ["O", 0.2724, 0.8697, 0.7497], ["O", 0.4955, 0.8584, 0.6825], ["O", 0.7051, 0.192, 0.5144], ["O", 0.5789, 0.9298, 0.1149], ["O", 0.6664, 0.7028, 0.1294], ["O", 0.8519, 0.8746, 0.061], ["O", 0.4292, 0.5914, 0.1398], ["Zn", 0.92, 0.5249, 0.9889], ["O", 0.9134, 0.196, 0.1252], ["Zn", 0.3289, 0.1092, 0.1795], ["O", 0.9069, 0.1303, 0.4172], ["Zn", 0.5749, 0.7337, 0.6546], ["O", 0.8075, 0.6866, 0.9005], ["Zn", 0.3657, 0.4541, 0.1287], ["Al", 0.6675, 0.8751, 0.4376], ["Zn", 0.0457, 0.651, 0.196], ["O", 0.2198, 0.3944, 0.1246], ["O", 0.4441, 0.3279, 0.1989], ["O", 0.8045, 0.5845, 0.2869], ["O", 0.405, 0.3918, 0.9893], ["Al", 0.7231, 0.4075, 0.0619], ["O", 0.8351, 0.8156, 0.6685], ["O", 0.1173, 0.7326, 0.478], ["O", 0.9233, 0.0273, 0.8506], ["O", 0.295, 0.9502, 0.031], ["O", 0.0454, 0.5014, 0.2411], ["Zn", 0.9635, 0.9011, 0.9459], ["O", 0.0564, 0.4165, 0.6806], ["Zn", 0.8366, 0.7236, 0.3296], ["O", 0.4175, 0.0799, 0.3028], ["Al", 0.004, 0.0372, 0.3866], ["O", 0.2724, 0.1724, 0.9525], ["Zn", 0.9153, 0.4701, 0.6446], ["O", 0.5794, 0.6207, 0.3234], ["Al", 0.1694, 0.0642, 0.009], ["Al", 0.3926, 0.5738, 0.6294], ["Al", 0.1021, 0.294, 0.6383], ["O", 0.682, 0.1087, 0.2641], ["O", 0.1652, 0.0239, 0.8672], ["O", 0.5408, 0.8927, 0.3737], ["Al", 0.726, 0.0814, 0.5961], ["Zn", 0.2705, 0.7555, 0.4785], ["O", 0.6396, 0.084, 0.7093], ["Zn", 0.92, 0.1004, 0.9901], ["Zn", 0.4163, 0.1509, 0.9132], ["Zn", 0.894, 0.926, 0.5849], ["O", 0.7217, 0.4415, 0.9259], ["Al", 0.679, 0.5979, 0.2271], ["Zn", 0.9626, 0.2959, 0.0196], ["O", 0.54, 0.3381, 0.3878], ["Zn", 0.6258, 0.837, 0.2265], ["Zn", 0.8268, 0.4942, 0.4316], ["Zn", 0.6066, 0.304, 0.5132], ["O", 0.8445, 0.372, 0.3528], ["O", 0.9415, 0.645, 0.0788]]}, "run_times": ["r²SCAN and HSE06 on the channel's crystal in our DFT code (4 atoms): 11 s on 16 vCPUs (Intel Xeon).", "melt, quench and vibrations of the glass with PET-MAD, 6 runs (147 atoms): 2,968 to 3,508 s each on 4 vCPUs (AMD EPYC, Intel Xeon).", "r²SCAN relaxation of the glass in our DFT code, 6 runs (147 atoms): 330 to 1,006 s each on 16 vCPUs (Intel Xeon).", "levels of the glass in our DFT code, once with HSE06 and twice with dielectric-dependent PBE0, 6 runs (147 atoms): 983 to 1,627 s each on 16 vCPUs (Intel Xeon).", "melt and quench of the insulator on the channel with PET-MAD, 10 runs (324 atoms): 798 to 3,679 s each on 16 vCPUs (AMD EPYC, Intel Xeon).", "r²SCAN relaxation of the stack in our DFT code, 10 runs (414 atoms): 394 to 1,467 s each on 16 vCPUs (Intel Xeon)."]}